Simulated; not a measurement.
{"material": "amorphous Al₅₄B₂₆Si₂₀ oxynitride with 50% N", "nominal_atomic_percent": {"Al": 23.68, "B": 11.4, "N": 28.07, "O": 28.07, "Si": 8.77}, "how_its_cells_were_made": "The learned potential PET-MAD-S 1.6 cooled 6 melts of about 101 atoms (starting temperature 3800 to 4300 K) at 110 to 120 K/ps, with its pressure corrected to DFT's, to 45% of their starting temperature, and then to 300 K in a few ps. VASP, in r²SCAN+rVV10 without spin, then relaxed each glass's atoms and volume at 0 K. Springs kept the hot anions from pairing. So fast a quench leaves more disorder than a real glass has, and the composition may really crystallise or unmix.", "caution": "Some of these results are doubtful; see the notes after them.", "cell": "Number 5 of 6. One cell's values scatter about the glass's.", "atoms_in_the_cell": {"Al": 25, "B": 12, "N": 29, "O": 30, "Si": 9}, "structure": {"method": "A learned potential's quench, last relaxed in r²SCAN+rVV10 by our DFT code.", "cubic_cell_side_angstrom": 10.461, "positions_angstrom": {"Al": [[9.95, 2.3, 0.77], [9.82, 2.64, 3.34], [1.87, 6.96, 3.46], [4.51, 0.82, 9.69], [2.09, 10.45, 7.4], [0.86, 9.11, 5.17], [1.63, 4.65, 7.56], [9.54, 10.39, 9.66], [4.51, 2.62, 3.97], [10.13, 5.78, 4.74], [3.61, 7.34, 6.57], [5.87, 4.89, 2.94], [2.19, 5.99, 0.4], [7.04, 9.13, 9.98], [8.99, 8.68, 7.23], [9.93, 3.04, 6.32], [6.77, 2.01, 6.44], [3.57, 0.1, 2.02], [7.16, 8.19, 4.8], [5.05, 6.63, 9.68], [0.29, 7.83, 1.01], [7.79, 10.01, 2.14], [6.49, 7.22, 7.76], [7.4, 6.99, 1.02], [3.57, 2.65, 6.27]], "B": [[0.04, 6.93, 8.92], [7.85, 4.22, 4.94], [4.33, 6.53, 4.43], [5.49, 8.61, 2.55], [1.27, 7.57, 7.18], [3.36, 7.82, 1.4], [1.64, 3.83, 0.03], [6.1, 5.51, 5.83], [0.73, 2.1, 8.92], [0.18, 10.45, 2.71], [7.62, 4.43, 7.44], [4.5, 9.12, 8.76]], "N": [[8.99, 4.36, 3.98], [6.57, 4.74, 4.7], [0.34, 7.56, 4.39], [2.37, 1.24, 6.07], [6.65, 8.57, 1.66], [8.1, 3.54, 6.29], [10.33, 7.45, 7.65], [5.03, 6.45, 5.67], [1.07, 10.39, 3.87], [4.65, 7.82, 8.08], [6.8, 5.52, 7.11], [5.37, 3.2, 2.56], [9.97, 1.15, 2.21], [0.92, 2.64, 10.22], [3.79, 6.95, 0.37], [1.94, 7.46, 1.75], [9.34, 6.83, 1.98], [0.62, 4.49, 5.89], [1.93, 8.74, 6.64], [7.17, 5.37, 1.78], [5.56, 9.89, 9.29], [8.42, 9.45, 3.9], [0.81, 0.65, 8.75], [3.16, 9.97, 8.9], [0.45, 6.53, 10.07], [4.1, 8.84, 2.14], [2.25, 4.6, 9.38], [3.28, 3.67, 4.76], [6.9, 7.27, 9.65]], "O": [[1.12, 2.65, 3.87], [2.22, 0.24, 0.93], [6.98, 1.07, 2.39], [1.84, 4.42, 1.22], [4.01, 2.36, 9.07], [3.41, 1.19, 3.48], [4.55, 6.01, 3.21], [2.09, 6.45, 7.24], [8.02, 4.04, 8.72], [3.11, 7.2, 4.69], [1.19, 5.31, 3.61], [8.46, 9.56, 8.58], [8.44, 6.97, 4.43], [5.72, 8.55, 3.92], [6.73, 1.87, 8.16], [3.35, 4.01, 7.32], [8.38, 9.92, 0.47], [8.92, 1.75, 9.82], [0.46, 9.22, 10.24], [9.55, 1.71, 4.99], [5.19, 2.17, 5.67], [4.74, 1.07, 1.01], [9.47, 3.72, 1.71], [7.42, 8.2, 6.57], [7.44, 0.55, 5.81], [0.45, 2.92, 7.82], [10.22, 9.13, 2.26], [5.0, 4.91, 9.28], [6.66, 2.63, 0.2], [9.83, 9.77, 6.08]], "Si": [[7.55, 2.59, 9.33], [1.73, 4.09, 4.54], [6.0, 2.05, 1.57], [2.01, 1.24, 4.4], [3.79, 3.96, 8.94], [9.41, 7.97, 3.38], [8.8, 0.2, 5.09], [8.72, 5.12, 2.3], [1.77, 10.2, 9.95]]}}, "density": {"method": "The volume that VASP's r²SCAN+rVV10 gave after the learned potential's quench.", "known_error": "It was 4% from the measured density (root mean square) in 45 oxide glasses and dense films.", "g_per_cm3": 2.82}, "thermal_conductivity": {"method": "Calculated by the harmonic theory of Allen and Feldman, in r²SCAN+rVV10 without spin, by our plane-wave PAW DFT code. That relaxed the cell's atoms again at its volume, to 0.003 eV/Å, and found its force constants by perturbation theory, at 500 eV and Γ. They were interpolated to 4×4×4 wavevectors, with the long-ranged forces of the Born charges. A mode's diffusivity sums its couplings to the others by the heat flux, and we gave that sum's delta function a Gaussian's standard deviation of 1.7 meV, which is four spacings of the lower half of the modes. The modes have Bose–Einstein statistics, and the structure is frozen at every temperature. Anharmonicity, the long free paths of sound waves, any electrons' heat and a film's interfaces are left out.", "known_error": "It usually reads low, and it failed its check on films. For about 55 bulk oxide glasses at room temperature, it gave a median 0.8 of the measured value, and 0.65 to 1.1 for eight in ten. About a quarter of those were measured as diffusivities, which we multiplied by our own heat capacities. For 19 oxide and nitride films the median was 0.8 too, but that range was 0.5 to 1.6, and it predicted the changes between one laboratory's films no better than assuming none. In–Zn and In–Ga–Zn oxides read 0.45 to 0.75, and no oxide of Hf or Zr could be checked. Other temperatures are nearly unchecked, and the cold values can be much lower still, as Si₃N₄'s was at 100 K.", "cautions": ["Some of these results are doubtful; see the notes after them."], "at_300_k_w_per_m_k": 1.2, "along_x_y_and_z_at_300_k_w_per_m_k": [1.14, 1.22, 1.23], "by_temperature_w_per_m_k": {"100 K": 0.471, "150 K": 0.738, "200 K": 0.938, "250 K": 1.09, "300 K": 1.2, "400 K": 1.34, "500 K": 1.42, "600 K": 1.48}, "notes_on_the_results": {"cautions": ["In this cell, halving or doubling the Gaussian changes the value at 100 K by 11%."]}}, "dielectric_response": {"method": "Perturbation theory in r²SCAN+rVV10 by our DFT code, on a shifted 2×2×2 mesh, with the ions' part from the harmonic modes at Γ. One soft mode can dominate that part in a cell.", "known_error": "These weren't themselves checked against measurements. In 356 oxide cells both constants were a median 2% above those of a method in VASP, whose static constant erred by about 25% against measured oxides. That one was 1.6 to 1.8 times too high for five of nine films with much La or Zr, and only 0.4 to 0.6 of the four highest measured constants, those of Nb₂O₅, SrTa₂O₆, LaLuO₃ and a bismuth borate.", "electronic_dielectric_constant": 3.32, "static_dielectric_constant": 8.3, "mean_born_charges_e": {"Al": 2.76, "B": 1.93, "N": -2.18, "O": -1.92, "Si": 3.19}}, "notes_on_the_results": {"caution": ["In this cell, as last relaxed in r²SCAN+rVV10 by our DFT code, boron has only two neighbours within 2 Å at 1 of 12 sites. The learned potential's fast quench often leaves such atoms, which a real glass needn't have. In r²SCAN+rVV10, cells with them typically have a harmonic mode at 1,800 to 2,100 cm⁻¹, which cells without them lack."]}, "run_times": ["r²SCAN+rVV10 relaxation, perturbation theory with a field and Allen–Feldman sums in our DFT code (105 atoms): 424 s on 16 vCPUs (AMD EPYC)."]}